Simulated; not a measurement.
{"material": "amorphous SiO₂/largely crystalline HfO₂ with an oxide layer of U", "family": "dipole layers between amorphous silica and largely crystalline hafnia", "design": {"dopant": "U", "codopant": null, "share": 50}, "added_cations_1e14_per_cm2": {"U": 7.26}, "method": "Learned potentials made this structure. NEP89 quenched the two films, and PET-MAD relaxed them, and then, with every mass set to 25 u, melted the middle of the stack at 5000 K, held it at 3200 K for 4.5 ps, cooled it to 1400 K in 9 ps and then to 100 K, and relaxed it. r²SCAN at 500 eV (PAW, Γ point, dipole correction) then relaxed it for up to 12 steps, towards 0.12 eV/Å. Atoms tagged 0 stayed where the potentials put them, and those tagged 2 moved as one body. The undoped stacks' and crystalline oxides' values were calculated beforehand in the DFT code, with the same PAW files. A threshold shift is the vacuum step of a blank, which is the same stack with a layer of HfO₂, less this stack's.", "check_against_measurements": "This method missed its check: for six elements, differences between mean shifts were 0.32 V off, where 0.25 was allowed and predicting no change gives 0.44. That supports a large change's direction, and not its size. The other quantities are unchecked. No measured shift was compared for U.", "limits": "There is no silicon channel, gate metal or fixed charge, and the layer was put at the interface by hand. The potentials have no explicit long-range electrostatics. PET-MAD's energies favour large dipoles more than r²SCAN's do, so it probably exaggerates differences between layers. The slab's free faces can set its gap. The melt's height is fixed by an assumed volume for each oxide, which the added thickness mostly repeats.", "note": "This is one small glass. Its step scatters from glass to glass by 0.6 to 1.2 V, depending on the layer, so only the mean of many is a prediction. A state's shares are as the DFT code divides it among the atoms, and another division would give other shares.", "zero_of_the_shifts": "The blank only adds HfO₂ to HfO₂, which should shift nothing, yet its vacuum step lies 0.26 ± 0.05 V from that of the stack with no layer, for an unknown cause. So the zero of these shifts is unsure by about that much, and those from the blank were mostly more negative than the measured ones.", "threshold_shift_of_all_cells_V": {"mean": -0.264, "standard_error": 0.067, "cells": 119, "mean_from_the_stack_with_no_layer": -0.005}, "r2SCAN": {"vacuum_step_hafnia_less_silica_eV": -1.431, "slab_gap_eV": 1.44, "highest_filled_state_shares": {"O": 0.94, "Si": 0.0, "Hf": 0.04, "U": 0.02}, "lowest_empty_state_shares": {"O": 0.11, "Si": 0.0, "Hf": 0.0, "U": 0.89}, "threshold_shift_V": -0.177, "largest_force_left_eV_per_angstrom": 0.064, "dopants": {"U": {"effective_coordination_number": 3.9, "oxygen_bond_angstrom": 1.965, "share_of_its_oxygens_on_Si": 0.17, "share_of_its_oxygens_on_Hf": 0.38}}, "Si_O_Si_bridges": 44, "oxygens_on_one_Si": 9, "O_O_bonds": 0}, "structure_from_the_learned_potentials": {"cell_angstrom": [10.5, 10.5, 31.0], "elements": "O O O Si O Si O Si O O O Si Si O Si O Si O O Si O O O Si Si O O O Si Si O Si O Si O Si O Si O Si O O Si O Si O O O O Si O O O O O O O O O O Si O Si O Si O O O O O Si O Hf Hf O Hf O O O O O O Hf O Hf Hf O Hf O Hf O O O O O Hf Hf Hf O O Hf O Hf O O O O Hf Hf O O O Hf O O O Hf O O Hf O O O Hf O O O O O O Hf O Hf O O O Hf O O Hf O O Hf O O O O U O O U U O O O O O O O U O O O U O O U O O U U O O O O O", "tags": "11101001101000111110100100000011100101010110010010110101001111001000111022211212212212111122111211121212112121212212112221222121211121221212122111111111111111111111111111111111", "positions_angstrom": [[2.472, 5.902, 10.125], [5.995, 9.355, 12.31], [4.892, 0.107, 10.074], [3.048, 6.274, 8.683], [5.58, 6.074, 10.306], [3.704, 4.766, 6.218], [3.866, 1.414, 7.728], [6.197, 9.894, 10.789], [4.404, 2.752, 20.217], [5.513, 8.206, 5.603], [6.427, 4.686, 12.301], [8.765, 9.824, 6.536], [5.03, 0.634, 8.545], [2.208, 0.648, 5.779], [2.67, 10.178, 11.87], [7.332, 0.46, 10.918], [5.655, 7.31, 9.235], [7.947, 2.619, 12.163], [8.9, 1.75, 9.82], [8.962, 6.721, 6.727], [3.852, 4.708, 11.959], [8.94, 5.704, 8.007], [10.147, 10.12, 5.691], [2.333, 4.871, 11.333], [7.987, 1.631, 8.522], [7.657, 6.452, 5.756], [0.04, 3.918, 9.164], [5.44, 9.821, 7.654], [5.764, 9.775, 6.046], [8.961, 4.293, 8.803], [1.199, 10.013, 12.548], [4.892, 8.461, 13.159], [1.087, 1.511, 9.205], [3.611, 1.467, 6.128], [2.461, 5.691, 5.615], [5.215, 5.624, 11.828], [8.666, 0.412, 7.726], [8.737, 1.379, 11.413], [1.766, 6.825, 7.862], [1.131, 10.403, 9.316], [6.324, 6.992, 7.8], [7.982, 4.393, 10.096], [8.625, 6.068, 19.266], [6.371, 1.542, 8.595], [6.106, 6.777, 6.195], [3.499, 8.934, 12.496], [8.414, 3.063, 7.873], [5.112, 5.533, 5.792], [2.418, 10.022, 10.258], [1.471, 6.856, 6.253], [6.448, 8.532, 9.924], [10.394, 9.779, 10.178], [4.819, 0.511, 5.451], [1.329, 5.344, 12.483], [8.879, 8.308, 7.132], [4.33, 10.252, 17.524], [3.632, 4.993, 7.838], [3.628, 3.132, 5.805], [0.807, 7.069, 14.707], [10.353, 2.125, 11.53], [10.347, 9.538, 11.791], [5.037, 6.889, 12.798], [1.202, 9.896, 6.198], [1.726, 8.403, 5.718], [7.818, 4.144, 11.69], [1.096, 9.805, 7.802], [4.09, 7.516, 8.881], [7.354, 10.024, 5.719], [9.741, 5.1, 14.96], [1.96, 3.377, 10.846], [0.588, 2.709, 10.191], [10.402, 6.494, 5.985], [4.103, 9.381, 25.115], [9.359, 9.376, 25.127], [5.249, 0.628, 25.549], [2.527, 9.34, 21.359], [10.01, 2.784, 21.041], [0.323, 2.376, 23.73], [0.918, 4.946, 17.439], [5.575, 5.88, 23.73], [5.245, 4.131, 25.544], [1.56, 1.733, 14.516], [4.099, 5.878, 25.114], [8.105, 2.376, 23.544], [10.353, 9.145, 19.084], [1.44, 0.628, 24.012], [9.221, 0.253, 18.927], [3.333, 1.277, 18.513], [3.563, 0.363, 20.349], [5.81, 4.117, 20.042], [0.326, 9.378, 23.732], [8.1, 5.88, 23.543], [1.631, 0.619, 21.945], [7.406, 2.867, 19.559], [4.701, 5.609, 20.853], [1.435, 7.627, 24.008], [8.163, 2.512, 21.449], [2.81, 2.181, 21.371], [2.455, 9.367, 15.583], [2.809, 0.633, 25.487], [0.593, 3.949, 19.805], [0.002, 7.623, 25.542], [2.766, 6.023, 21.353], [5.245, 7.629, 25.545], [6.796, 7.824, 21.888], [7.974, 7.706, 13.748], [8.063, 0.629, 25.505], [5.583, 7.421, 20.287], [4.1, 2.378, 25.117], [8.989, 7.281, 16.015], [2.848, 5.875, 23.525], [9.838, 0.93, 16.292], [1.436, 4.126, 24.01], [2.854, 9.389, 23.527], [9.166, 0.014, 12.358], [5.58, 9.381, 23.735], [2.853, 8.72, 17.635], [9.886, 2.917, 18.248], [2.806, 4.13, 25.483], [9.357, 2.374, 25.127], [0.32, 5.875, 23.727], [7.327, 0.712, 14.465], [8.06, 7.629, 25.5], [6.691, 4.129, 24.026], [0.002, 4.125, 25.544], [6.807, 3.941, 21.852], [2.853, 2.376, 23.526], [7.269, 0.704, 21.782], [2.806, 7.63, 25.477], [9.802, 9.094, 20.982], [7.934, 9.377, 21.363], [1.812, 0.268, 17.683], [9.354, 5.874, 25.126], [7.077, 6.003, 19.739], [8.059, 4.128, 25.5], [8.109, 9.386, 23.544], [6.139, 9.276, 17.694], [0.006, 0.625, 25.547], [1.557, 7.566, 21.901], [6.695, 0.63, 24.029], [1.873, 4.07, 21.766], [5.579, 2.378, 23.736], [6.69, 7.629, 24.027], [0.673, 8.45, 17.251], [6.776, 0.873, 17.786], [4.583, 8.003, 18.58], [5.391, 8.796, 14.636], [3.052, 2.646, 13.831], [5.207, 4.78, 18.162], [1.884, 2.354, 19.574], [0.788, 10.308, 15.698], [7.624, 9.466, 14.267], [6.452, 7.109, 17.006], [9.228, 7.508, 18.82], [3.523, 2.86, 17.217], [2.126, 5.383, 19.602], [8.953, 5.168, 12.291], [9.937, 9.444, 14.613], [3.981, 7.959, 21.32], [10.119, 6.348, 13.376], [5.002, 5.174, 15.666], [1.862, 8.835, 19.483], [6.827, 9.032, 19.595], [10.364, 6.334, 16.656], [7.556, 9.372, 16.369], [7.274, 3.483, 16.456], [6.773, 5.316, 16.557], [10.144, 7.948, 12.032], [2.904, 6.741, 16.877], [3.323, 4.826, 16.985], [8.4, 1.842, 17.818], [3.278, 1.085, 12.398], [8.6, 5.308, 17.797], [2.546, 4.255, 15.155], [9.673, 5.322, 20.187], [4.808, 2.877, 13.968]]}, "structure_after_r2SCAN": {"cell_angstrom": [10.5, 10.5, 31.0], "elements": "O O O Si O Si O Si O O O Si Si O Si O Si O O Si O O O Si Si O O O Si Si O Si O Si O Si O Si O Si O O Si O Si O O O O Si O O O O O O O O O O Si O Si O Si O O O O O Si O Hf Hf O Hf O O O O O O Hf O Hf Hf O Hf O Hf O O O O O Hf Hf Hf O O Hf O Hf O O O O Hf Hf O O O Hf O O O Hf O O Hf O O O Hf O O O O O O Hf O Hf O O O Hf O O Hf O O Hf O O O O U O O U U O O O O O O O U O O O U O O U O O U U O O O O O", "tags": "11101001101000111110100100000011100101010110010010110101001111001000111022211212212212111122111211121212112121212212112221222121211121221212122111111111111111111111111111111111", "positions_angstrom": [[2.466, 5.9, 10.124], [5.964, 9.32, 12.305], [4.892, 0.102, 10.076], [3.048, 6.274, 8.683], [5.572, 6.052, 10.288], [3.704, 4.766, 6.218], [3.866, 1.414, 7.728], [6.189, 9.877, 10.787], [4.487, 2.654, 20.223], [5.513, 8.206, 5.603], [6.432, 4.672, 12.282], [8.765, 9.824, 6.536], [5.03, 0.634, 8.545], [2.208, 0.648, 5.779], [2.664, 10.112, 11.868], [7.336, 0.423, 10.955], [5.654, 7.301, 9.228], [7.939, 2.598, 12.181], [8.879, 1.74, 9.835], [8.962, 6.721, 6.727], [3.846, 4.683, 11.946], [8.94, 5.704, 8.007], [10.147, 10.12, 5.691], [2.326, 4.874, 11.326], [7.987, 1.631, 8.522], [7.657, 6.452, 5.756], [0.04, 3.918, 9.164], [5.44, 9.821, 7.654], [5.764, 9.775, 6.046], [8.961, 4.293, 8.803], [1.193, 9.991, 12.557], [4.878, 8.411, 13.156], [1.092, 1.498, 9.229], [3.611, 1.467, 6.128], [2.461, 5.691, 5.615], [5.217, 5.597, 11.804], [8.666, 0.412, 7.726], [8.727, 1.362, 11.427], [1.766, 6.825, 7.862], [1.128, 10.388, 9.315], [6.324, 6.992, 7.8], [8.01, 4.394, 10.118], [8.727, 5.956, 19.304], [6.371, 1.542, 8.595], [6.106, 6.777, 6.195], [3.468, 8.866, 12.51], [8.414, 3.063, 7.873], [5.112, 5.533, 5.792], [2.411, 9.978, 10.259], [1.471, 6.856, 6.253], [6.447, 8.517, 9.926], [10.392, 9.774, 10.19], [4.819, 0.511, 5.451], [1.324, 5.371, 12.476], [8.879, 8.308, 7.132], [4.393, 10.206, 17.546], [3.632, 4.993, 7.838], [3.628, 3.132, 5.805], [0.883, 6.984, 14.709], [10.339, 2.115, 11.534], [10.336, 9.53, 11.796], [5.032, 6.847, 12.785], [1.202, 9.896, 6.198], [1.726, 8.403, 5.718], [7.827, 4.12, 11.702], [1.096, 9.805, 7.802], [4.09, 7.516, 8.881], [7.354, 10.024, 5.719], [9.792, 5.094, 14.985], [1.935, 3.37, 10.889], [0.572, 2.703, 10.193], [10.402, 6.494, 5.985], [4.19, 9.254, 25.145], [9.447, 9.25, 25.157], [5.337, 0.501, 25.579], [2.61, 9.222, 21.382], [10.083, 2.642, 21.107], [0.411, 2.249, 23.761], [1.039, 4.814, 17.378], [5.663, 5.753, 23.76], [5.333, 4.004, 25.574], [1.644, 1.71, 14.481], [4.186, 5.751, 25.145], [8.193, 2.25, 23.574], [10.434, 9.076, 19.091], [1.528, 0.501, 24.043], [9.293, 0.185, 18.832], [3.404, 1.225, 18.552], [3.648, 0.272, 20.369], [5.902, 4.009, 20.08], [0.414, 9.251, 23.762], [8.188, 5.753, 23.574], [1.73, 0.499, 21.972], [7.513, 2.763, 19.571], [4.774, 5.506, 20.832], [1.523, 7.5, 24.039], [8.233, 2.382, 21.487], [2.901, 2.058, 21.414], [2.495, 9.388, 15.571], [2.897, 0.506, 25.518], [0.663, 3.823, 19.894], [0.09, 7.496, 25.572], [2.851, 5.914, 21.385], [5.333, 7.502, 25.576], [6.864, 7.693, 21.901], [8.006, 7.631, 13.817], [8.151, 0.502, 25.536], [5.663, 7.322, 20.295], [4.188, 2.251, 25.147], [9.099, 7.22, 16.117], [2.936, 5.748, 23.556], [9.902, 1.006, 16.24], [1.524, 3.999, 24.04], [2.942, 9.262, 23.558], [9.167, 0.003, 12.387], [5.668, 9.254, 23.766], [2.916, 8.68, 17.629], [9.955, 2.84, 18.3], [2.894, 4.003, 25.514], [9.445, 2.247, 25.157], [0.408, 5.748, 23.757], [7.254, 0.652, 14.446], [8.148, 7.502, 25.531], [6.778, 4.002, 24.056], [0.09, 3.998, 25.575], [6.872, 3.812, 21.872], [2.941, 2.249, 23.556], [7.335, 0.577, 21.805], [2.894, 7.503, 25.508], [9.873, 9.068, 20.977], [8.004, 9.253, 21.42], [1.868, 0.224, 17.696], [9.442, 5.748, 25.156], [7.167, 5.906, 19.733], [8.147, 4.001, 25.53], [8.197, 9.259, 23.575], [6.204, 9.232, 17.742], [0.094, 0.498, 25.578], [1.639, 7.46, 21.909], [6.783, 0.503, 24.06], [1.95, 3.95, 21.792], [5.667, 2.252, 23.767], [6.778, 7.502, 24.057], [0.739, 8.432, 17.234], [6.842, 0.832, 17.84], [4.644, 7.94, 18.578], [5.392, 8.736, 14.632], [3.072, 2.644, 13.699], [5.326, 4.701, 18.157], [1.952, 2.25, 19.626], [0.834, 10.321, 15.696], [7.617, 9.422, 14.265], [6.579, 7.059, 17.12], [9.405, 7.37, 18.864], [3.602, 2.822, 17.282], [2.17, 5.294, 19.637], [8.976, 5.101, 12.355], [9.961, 9.413, 14.699], [4.066, 7.852, 21.33], [10.123, 6.338, 13.401], [5.044, 5.219, 15.741], [1.941, 8.776, 19.48], [6.923, 8.939, 19.615], [10.505, 6.278, 16.69], [7.563, 9.331, 16.358], [7.304, 3.47, 16.463], [6.862, 5.292, 16.614], [10.113, 7.944, 12.064], [2.864, 6.685, 16.891], [3.394, 4.776, 17.018], [8.474, 1.796, 17.809], [3.321, 1.008, 12.389], [8.723, 5.217, 17.818], [2.713, 4.182, 15.192], [9.727, 5.183, 20.249], [4.824, 2.87, 13.849]]}, "run_times": ["melt and quench of 2 cells with the learned potential PET-MAD, 64 runs (176 atoms): 2,322 to 5,152 s each on 4 vCPUs (AMD EPYC, Intel Xeon).", "r²SCAN relaxation, 127 runs (176 atoms): 468 to 9,899 s each on 16 vCPUs (AMD EPYC, Intel Xeon).", "HSE06 single point, 4 runs (176 atoms): 691 to 1,403 s each on 16 vCPUs (AMD EPYC, Intel Xeon)."]}